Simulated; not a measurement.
{"formula": "Cs4Ag6S5", "space_group": "P31m", "property": "effective masses", "method": {"name": "r²SCAN+rVV10 without spin–orbit coupling or phonons, as the bare bands' conductivity masses, averaged over each edge's carriers at 300 K", "program": "The DFT code and BoltzTraP2 26.3.1", "known_error": "In our tests against HSE06 with spin–orbit coupling, r²SCAN's mean masses were 8% off for the electrons of 12 semiconductors and 13% off for the holes of nine, which were mostly too light."}, "notes": ["A carrier's mass is the harmonic mean over directions.", "The distance to the next band is the least at one k-point, among the states within 0.1 eV of the edge.", "Spin–orbit coupling splits a degenerate valence top, and can make the holes' density-of-states mass lighter.", "Coordinates of k are in the reciprocal axes of the conventional cell.", "The remaining notes are on the crystal's structure and ground state.", "r²SCAN+rVV10 puts Cu's and Ag's filled d levels too high, so such a compound's gap is typically 0.6 to 1.1 eV too narrow, and can close."], "values": {"electron_mass_mₑ": 0.95, "electron_masses_by_direction_mₑ": {"in the ab plane": 1.1, "along c": 0.76}, "electron_density_of_states_mass_mₑ": 1.6, "effective_density_of_conduction_states_at_300_K_per_cm3": 4.9e+19, "conduction_bottom_at": "near k = (0.32, 0.32, 0.09)", "distance_to_the_next_conduction_band_eV": 0.2, "hole_mass_mₑ": 2.3, "hole_masses_by_direction_mₑ": {"in the ab plane": 1.8, "along c": 4.4}, "hole_density_of_states_mass_mₑ": 3.5, "effective_density_of_valence_states_at_300_K_per_cm3": 1.6e+20, "valence_top_at": "A", "distance_to_the_next_valence_band_eV": 0.0}, "structure": {"cell": {"a": 9.897, "c": 5.731}, "sites": [["Cs", "1a", 0, 0, 0], ["Cs", "3c", 0.3806, 0, 0.3827], ["Ag", "6d", 0.1701, 0.6998, 0.8509], ["S", "2b", "1/3", "2/3", 0.1183], ["S", "3c", 0.7302, 0, 0.5968]], "relaxed_in": "r²SCAN+rVV10", "starting_structure": "a calculated one from the Open Quantum Materials Database"}, "ground_state": {"method": "r²SCAN+rVV10", "program": "dft", "energy_above_hull_meV_per_atom": 22, "magnetic_order": "none"}, "notes_on_the_results": {"notes": ["Two bands meet at the valence top, to within 5 meV."]}, "run_times": {"this_property": ["r²SCAN+rVV10 single point with band energies, 5 runs (15 atoms, 24 k-points): from 11 s (bands at 26 k-points) to 98 s (bands at 320 k-points) on 16 vCPUs (Intel Xeon), summing to 5.2 min.", "r²SCAN+rVV10 single point with band energies (15 atoms, 24 k-points, bands at 1 k-point): 15 s on 4 vCPUs (Intel Xeon).", "BoltzTraP2, band interpolation and Boltzmann transport (15 atoms, 8 bands, 354 irreducible k-points): 5 s on 4 vCPUs (Intel Xeon).", "Together these used 84 vCPU-minutes."]}}